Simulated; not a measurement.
{"formula": "ZrSiS", "space_group": "P4/nmm", "property": "relaxed structure and ground state", "method": {"name": "BLYP", "program": "dft", "in_general": "The crystal is relaxed with density functional theory in a plane-wave PAW code, using BLYP, a GGA functional, with spin. DFT starts from a learned potential's guess (PET-MAD or PET-OMat) where that lies near the starting structure, and from the starting structure too where the guess goes far. A few collinear magnetic orders are tried wherever a moment survives, and the relaxation keeps the starting symmetry unless such an order lowers it. All this is at 0 K, for perfectly ordered crystals, without zero-point energy, spin–orbit coupling, a Hubbard U or long-range dispersion forces."}, "values": {"volume_Å3_per_atom": 18.08, "density_g_per_cm3": 4.64, "formation_energy_eV_per_atom": -1.085, "band_gap_eV": 0.0, "magnetic_order": "none"}, "structure": {"origin_choice": 2, "cell": {"a": 3.613, "c": 8.308}, "sites": [["Zr", "2c", 0.25, 0.25, 0.2662], ["Si", "2a", 0.75, 0.25, 0], ["S", "2c", 0.25, 0.25, 0.6248]], "relaxed_in": "BLYP", "starting_structure": "a measured one from the Crystallography Open Database", "before_relaxation": {"space_group": "P4/nmm", "origin_choice": 2, "cell": {"a": 3.55, "c": 8.07}, "sites": [["Zr", "2c", 0.25, 0.25, 0.271], ["Si", "2a", 0.75, 0.25, 0], ["S", "2c", 0.25, 0.25, 0.622]]}}, "measured": ["Measured at an unlisted temperature: a = 3.550 Å and c = 8.070 Å (Onken et al., Zeitschrift für anorganische und allgemeine Chemie 333, 267, 1964; COD 1538429). The relaxed volume is 6.6% larger. In the measured cell, the relaxed fractional coordinates put every atom within 0.04 Å of its measured place."], "notes_on_the_results": {"notes": ["Relaxed ZrSiS: space group P4/nmm, 6 atoms in the primitive cell, 18.08 Å³ per atom, 4.64 g/cm³", "Neighbours: Zr has 5 S (4 at 2.71 and 1 at 2.98 Å), 4 Si at 2.86 Å and 4 Zr at 3.61 Å. Si has 4 Si at 2.55 Å and 4 Zr at 2.86 Å. S has 5 Zr (4 at 2.71 and 1 at 2.98 Å) [SZr₅ square pyramid].", "Formation energy: −1.085 eV per atom, from hcp Zr (space group P6_3/mmc), Si (space group Fd-3m) and orthorhombic S₈ (space group Fddd).", "Magnetism: no moments. No lower state came from starting with parallel spins.", "Band gap (BLYP): none, as the valence and conduction bands overlap, by at least 0.36 eV. The density of states at the Fermi level, averaged over about 0.1 eV, is 0.13 per eV per atom."]}, "run_times": {"this_calculation": ["BLYP single point, 5 runs (6 atoms): from 4 s (294 k-points, light settings) to 12 s (294 k-points, spin-polarised, light settings) on 4 vCPUs (Intel Xeon), summing to 37 s.", "BLYP relaxation, 2 runs (6 atoms): 37 s (784 k-points, 6 steps) and 39 s (384 k-points, 7 steps) on 4 vCPUs (Intel Xeon).", "BLYP single point with band energies, 3 runs (6 atoms, 384 k-points): from 3 s (bands at 10 k-points) to 8 s (bands at 205 k-points) on 4 vCPUs (Intel Xeon), summing to 15 s.", "BLYP single point with band energies (6 atoms, 384 k-points, bands at 614 k-points): 3 s on 16 vCPUs (AMD EPYC).", "Together these used 9.3 vCPU-minutes."]}}